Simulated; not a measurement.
{"material": "amorphous Sb₂₉Ge₂₆Te₄₀Se₅", "family": "selector and phase-change alloys", "design": {"base": "Te", "second": "Se", "second_percent": 5, "third": "Sb", "third_percent": 29, "fourth": "Ge", "fourth_percent": 26}, "nominal_atomic_percent": {"Ge": 26.0, "Sb": 29.0, "Se": 5.0, "Te": 40.0}, "method": "One cell of this glass, which learned potentials quenched from the melt and DFT then relaxed. One cell's values scatter about the glass's. The melts were cooled under a load, which was chosen to bring six trial glasses near their measured densities. So fast a quench leaves more disorder than a real glass has, and the composition may really crystallise or unmix. VASP then calculated the cells in r²SCAN+rVV10 at one k-point, without spin. A cell counts as relaxed if no force is over 0.15 eV/Å. A learned potential proposes how the ions follow a strain or a field, and directions in which it slides are pinned. That can leave one cell's modulus a fifth too high. The moduli are Voigt's averages, an upper bound. Neighbours are counted within 0.4 Å of the sum of their covalent radii but not across four-membered rings, and their means are over the atoms. The mean bond length averages each kind of bond's median. The formation energy is from the elements' crystals and molecules, whose runs had their own cutoff and k-meshes, with no correction. The electrons' responses are plain r²SCAN's. The spectrum is of independent electrons on a finer mesh, with the empty bands raised by HSE06's shift. Tauc's line is fitted where α is 100,000 to 400,000 per cm. The index is at 1550 nm, from that spectrum alone. The index leaves out the defects' absorption, below the Tauc gap or under 0.25 eV in r²SCAN. A nearly gapless cell's index can be a fifth from the others'.", "check_against_measurements": {"summary": "Against measurements on chalcogenide films and glasses, this method's mean error, and its root-mean-square error in a change, were: density 3% low and 4% (32 cases, and 1 with no value); Young's modulus 14% low and 20% (32 cases); index 7% high and 11% (18 cases); dielectric constant κ 4% high and 24% (8 cases, and 2 with no value); Tauc gap 22% low and 29% (27 cases). Over amorphous materials of all sorts, they were 1% high and 2% for 50 bond lengths, and 1% high and 13% for 53 coordination numbers. Between like materials the Tauc gap did no better than predicting no change. There were too few cases to judge dielectric constant κ. No formation energy or thermal conductivity was compared.", "properties": {"density": {"bar": "met", "least_change_taken_as_resolved": "10%"}, "Young's modulus": {"bar": "missed, with an error in a change of 20%, against a bar of 13% and 44% for predicting no change", "least_change_taken_as_resolved": "22%"}, "refractive index": {"bar": "missed, with an error in a change of 11%, against a bar of 3.5% and 22% for predicting no change", "least_change_taken_as_resolved": "13%"}, "mean bond length": {"bar": "missed, with an error in a change of 2.7% among films, against a bar of 2% and 22% for predicting no change", "least_change_taken_as_resolved": "4%"}, "mean coordination number": {"bar": "missed, with an error in a change of 13% (15% among films), against a bar of 10% and 69% for predicting no change", "least_change_taken_as_resolved": "17%"}}, "failed": {"Tauc gap, between like materials": "an error in a change of 29%, against a bar of 9% and 24% for predicting no change"}}, "atoms_in_the_cell": {"Ge": 25, "Sb": 28, "Se": 5, "Te": 39}, "density_g_per_cm3": 5.817, "youngs_modulus_gpa": 31.417, "mean_coordination": 2.969, "mean_bond_length_angstrom": 2.805, "formation_energy_ev_per_atom": 0.037, "refractive_index": 5.804, "bulk_modulus_gpa": 22.395, "shear_modulus_gpa": 12.406, "hse06_gap_between_levels_at_gamma_ev": 0.606, "failures": ["It gave no response to a field. Its gap in r²SCAN is under 0.25 eV, which is too narrow for a finite field."], "structure_from_the_learned_potential": {"cubic_cell_side_angstrom": 14.406, "positions_angstrom": {"Ge": [[2.697, 8.192, 12.249], [10.942, 12.13, 4.698], [9.328, 1.579, 5.009], [11.594, 6.093, 1.477], [2.612, 12.703, 5.869], [5.3, 6.079, 3.218], [1.791, 4.526, 13.636], [8.624, 7.961, 9.093], [5.127, 4.556, 7.645], [1.941, 1.586, 6.877], [1.99, 7.289, 7.51], [5.102, 0.718, 6.673], [1.138, 9.56, 7.23], [5.872, 3.092, 11.678], [4.616, 4.304, 5.165], [7.108, 13.853, 10.442], [13.474, 3.212, 11.008], [0.485, 4.285, 4.695], [9.681, 10.775, 11.008], [7.399, 3.275, 1.631], [7.566, 4.755, 8.1], [6.055, 5.257, 13.062], [12.648, 4.087, 0.404], [6.076, 8.013, 1.407], [0.154, 6.479, 8.947]], "Sb": [[8.964, 6.755, 1.348], [9.71, 10.98, 0.378], [4.427, 6.93, 8.714], [12.898, 1.581, 3.774], [9.841, 8.57, 3.569], [12.914, 12.673, 8.176], [12.021, 9.998, 2.347], [0.069, 0.676, 14.022], [12.643, 8.177, 0.132], [14.005, 8.397, 3.93], [4.421, 1.541, 13.4], [6.843, 11.21, 7.078], [1.464, 10.104, 1.468], [5.165, 12.14, 1.303], [10.178, 12.589, 9.022], [4.966, 11.201, 12.984], [4.492, 1.113, 2.704], [10.233, 14.226, 1.303], [1.148, 4.103, 9.432], [0.183, 13.262, 11.624], [12.914, 0.512, 10.001], [8.468, 6.845, 6.648], [12.008, 6.493, 8.026], [1.335, 10.674, 9.659], [4.542, 13.837, 11.515], [2.176, 0.342, 10.075], [10.764, 13.957, 11.725], [9.449, 2.799, 8.42]], "Se": [[2.192, 10.446, 5.281], [2.691, 2.761, 4.711], [1.526, 2.248, 12.422], [3.601, 9.516, 10.256], [0.807, 14.178, 5.582]], "Te": [[4.089, 9.691, 2.45], [2.083, 6.495, 5.05], [13.718, 5.359, 12.742], [8.004, 12.241, 12.759], [11.503, 14.332, 6.216], [4.809, 4.257, 1.181], [9.602, 10.666, 6.692], [6.64, 0.585, 0.695], [7.159, 10.085, 9.712], [12.266, 6.15, 4.027], [11.975, 11.616, 12.847], [0.084, 8.284, 10.891], [3.438, 12.675, 8.368], [5.846, 7.928, 6.343], [0.262, 3.21, 1.831], [7.396, 6.027, 10.423], [3.214, 5.5, 11.476], [8.613, 4.374, 13.851], [12.853, 13.588, 2.253], [14.039, 3.122, 7.136], [7.842, 5.337, 3.69], [1.015, 7.352, 1.136], [10.295, 2.459, 2.592], [4.868, 13.257, 4.599], [10.519, 3.812, 5.971], [2.689, 13.653, 1.286], [8.15, 1.747, 11.338], [6.541, 2.3, 4.928], [4.744, 2.535, 9.27], [1.979, 10.938, 13.259], [8.751, 13.183, 3.542], [11.045, 8.32, 10.042], [5.739, 8.334, 13.187], [9.776, 8.482, 13.438], [7.57, 10.059, 2.455], [11.112, 4.485, 10.046], [13.026, 9.274, 6.554], [11.785, 1.872, 13.505], [7.361, 14.066, 7.663]]}}, "structure_relaxed_by_dft": {"cubic_cell_side_angstrom": 14.462, "positions_angstrom": {"Ge": [[2.564, 8.14, 12.364], [10.89, 12.306, 4.649], [9.115, 1.281, 4.979], [11.843, 6.108, 1.549], [2.563, 12.86, 5.942], [5.475, 6.272, 3.254], [1.586, 4.566, 13.823], [8.682, 7.949, 8.886], [5.117, 4.566, 7.671], [1.895, 1.692, 6.911], [2.106, 7.406, 7.558], [5.174, 0.836, 6.76], [1.155, 9.654, 7.284], [5.86, 3.02, 11.73], [4.362, 4.588, 5.204], [7.435, 13.9, 10.508], [13.341, 3.22, 11.01], [0.478, 4.472, 4.557], [9.546, 10.606, 10.982], [7.461, 3.357, 1.55], [7.606, 4.634, 8.036], [6.01, 5.199, 13.221], [12.403, 3.848, 0.562], [6.528, 7.89, 1.356], [0.192, 6.536, 8.906]], "Sb": [[9.238, 6.921, 1.417], [10.018, 11.078, 0.177], [4.629, 7.034, 8.697], [12.747, 1.704, 4.015], [9.922, 8.819, 3.599], [12.88, 12.581, 8.096], [12.247, 10.084, 2.329], [14.438, 0.658, 14.054], [12.956, 8.187, 0.171], [14.057, 8.519, 3.98], [4.379, 1.519, 13.626], [6.753, 11.254, 7.142], [1.572, 10.105, 1.628], [5.097, 12.328, 1.308], [10.138, 12.375, 8.966], [4.708, 11.298, 13.06], [4.544, 1.297, 2.886], [10.225, 14.309, 1.262], [1.041, 4.118, 9.51], [0.181, 13.41, 11.614], [13.059, 0.492, 9.818], [8.596, 6.613, 6.432], [12.09, 6.612, 7.878], [1.332, 10.65, 9.811], [4.751, 13.902, 11.683], [2.363, 0.278, 10.203], [10.886, 14.01, 11.489], [9.624, 2.73, 8.362]], "Se": [[2.292, 10.571, 5.375], [2.76, 2.702, 4.702], [1.51, 2.252, 12.605], [3.608, 9.572, 10.409], [0.734, 14.29, 5.649]], "Te": [[4.263, 9.782, 2.389], [2.295, 6.507, 5.11], [13.49, 5.222, 12.899], [7.988, 12.079, 12.903], [11.422, 14.392, 6.386], [4.809, 4.464, 1.137], [9.482, 10.66, 6.62], [6.698, 0.681, 0.677], [7.139, 10.013, 9.758], [12.464, 6.17, 4.142], [12.127, 11.638, 12.702], [0.092, 8.2, 10.981], [3.439, 12.683, 8.407], [5.979, 7.928, 6.281], [0.108, 3.008, 1.907], [7.417, 6.059, 10.302], [3.03, 5.454, 11.649], [8.624, 4.576, 13.88], [12.737, 13.705, 2.491], [14.097, 3.258, 6.985], [7.961, 5.32, 3.662], [1.222, 7.332, 1.197], [10.166, 2.414, 2.669], [4.851, 13.426, 4.706], [10.549, 3.835, 5.911], [2.694, 13.857, 1.471], [8.226, 1.844, 11.403], [6.634, 2.407, 5.026], [4.637, 2.599, 9.407], [1.775, 11.053, 13.428], [8.612, 13.316, 3.595], [11.063, 8.347, 9.972], [5.891, 7.96, 13.215], [10.067, 8.445, 13.501], [7.704, 10.141, 2.328], [11.161, 4.561, 9.927], [13.058, 9.433, 6.546], [11.678, 1.601, 13.471], [7.41, 14.075, 7.656]]}}, "run_times": ["melt and quench on a learned NEP in LAMMPS, and an anneal on PET-MAD-S 1.6, 6 runs (97 to 103 atoms): 900 to 1,346 s each on 4 vCPUs (AMD EPYC).", "r²SCAN+rVV10 relaxation in VASP, 6 runs (97 to 103 atoms): 828 to 1,877 s each on 16 vCPUs (AMD EPYC, Intel Xeon).", "r²SCAN response to a field in VASP, 2 runs (97 to 103 atoms): 2,304 to 3,425 s each on 16 vCPUs (AMD EPYC).", "r²SCAN+rVV10 force constants in VASP, 2 runs (97 to 103 atoms): 698 to 723 s each on 16 vCPUs (AMD EPYC).", "r²SCAN+rVV10 elastic constants in VASP, 6 runs (97 to 103 atoms): 764 to 1,810 s each on 16 vCPUs (AMD EPYC).", "HSE06 levels in VASP, 4 runs (97 to 103 atoms): 138 to 336 s each on 16 vCPUs (AMD EPYC).", "r²SCAN optical spectrum in VASP, 4 runs (97 to 103 atoms): 615 to 882 s each on 16 vCPUs (AMD EPYC).", "r²SCAN response to a field in VASP, with no result, 2 runs: 69 to 80 s each on 16 vCPUs (AMD EPYC)."]}